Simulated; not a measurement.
{"formula": "MnF5", "space_group": "Pbcm", "property": "orbital make-up of the electronic states", "method": {"name": "r²SCAN+U+rVV10 (U = 1.7 eV on Mn), with Löwdin's projections of the states", "program": "our DFT code", "known_error": "In our tests on eleven compounds of Cr to Ni, VASP's U, which acts on other orbitals than our DFT code's, gave the d states 1 to 9 points more of the valence edge, in one made the lowest empty state another band's, and moved the d states' centre up by up to 0.4 eV and the anion's p down by up to 0.6 in the five where those were compared, while another choice of orbitals often changes a share by 10 to 60% of itself."}, "notes": ["Our DFT code projects the states on free atoms' orbitals, made orthogonal by Löwdin's method, and our own script averages over energy, so counts and shares are approximate.", "A shell's centre is the mean energy of the middle 80% of its filled states, over all its element's atoms, and its marks are the means around their 10% and 90% points. Its count includes its share of the bonds, so a formally empty shell has one too.", "What a shell has below the lowest energy that is counted, as in the 2s bands of N, O and F, is left out, so its count can be short.", "Energies are from the valence-band top, and states are counted down to −12 eV. A shell may have gaps between its marks, so its centre is a mean and needn't be a level. Weight in a distant band can pull a mark far out, and the centre too.", "The U lowers the filled states of the shell that it acts on and raises the empty ones, so these figures depend on its size.", "The shares of the highest filled and the lowest empty state are means over any states that are degenerate with them. Those within 0.3 eV can differ, since a flatter band nearby can outweigh that state.", "The rest of the states lies in shells that aren't named, such as most elements' outer s, or in no orbital, as between the atoms. Most metals' empty p shells aren't projected on, so their neighbours' counts and shares take in part of that weight.", "The remaining notes are on the crystal's structure and ground state.", "In our tests on five chlorides and bromides, the gap in r²SCAN with a U was up to 1.5 eV too narrow. We have tested no fluoride, whose gap may be several eV too narrow.", "r²SCAN+U+rVV10 can choose the wrong magnetic order, or give one to a crystal that really has none."], "caution": "The crystal's structure or ground state is in some doubt; see the notes after the results.", "structure": {"cell": {"a": 7.435, "b": 7.384, "c": 5.464}, "sites": [["Mn", "4d", 0.2407, 0.0893, 0.25], ["F", "4c", 0.1488, 0.25, 0], ["F", "4d", 0.0202, 0.0236, 0.25], ["F", "4d", 0.4191, 0.2348, 0.25], ["F", "8e", 0.3137, 0.5529, 0.5268]], "relaxed_in": "r²SCAN+U+rVV10 (U = 1.7 eV on Mn)", "starting_structure": "a guess, made by putting other elements into another crystal's structure, and relaxing or resizing it with learned potentials"}, "values": {"filled_shells": {"Mn 3d": {"electrons_per_atom": 4.5, "centre_eV": -4.29, "lower_mark_eV": -5.6, "upper_mark_eV": -0.9}, "F 2p": {"electrons_per_atom": 5.4, "centre_eV": -2.44, "lower_mark_eV": -4.8, "upper_mark_eV": -0.9}}, "shares_within_0.3_eV_of_the_valence_band_top_percent": {"F 2p": 71, "Mn 3d": 28, "the rest": 1}, "shares_within_0.3_eV_of_the_conduction_band_bottom_percent": {"F 2p": 55, "Mn 3d": 44, "the rest": 1}, "shares_of_the_highest_filled_state_percent": {"F 2p": 73, "Mn 3d": 27, "the rest": 1}, "shares_of_the_lowest_empty_state_percent": {"F 2p": 54, "Mn 3d": 44, "the rest": 2}, "other_spins_edge_below_the_valence_band_top_eV": 0.57, "other_spins_edge_above_the_conduction_band_bottom_eV": 2.05, "top_and_bottom_have_opposite_spins": false}, "ground_state": {"method": "r²SCAN+U+rVV10", "program": "our DFT code", "energy_above_hull_meV_per_atom": 58, "magnetic_order": "ferromagnetic"}, "notes_on_the_results": {"notes": ["The remaining notes are on the crystal's structure and ground state.", "The electrons with a U may settle in several states, and this is the lowest that a search found in this cell."]}, "run_times": {"this_property": ["Our DFT code, r²SCAN+U+rVV10 single point with density of states (24 atoms, 96 k-points, 640-point k-mesh for the density of states, spin-polarised): 70 s on 16 vCPUs (AMD EPYC)."]}}